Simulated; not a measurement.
{"formula": "CuFeS2", "space_group": "I-42d", "property": "the optical frequencies, with the atoms that move in each", "method": {"name": "lattice dynamics at Γ, starting from the crystal as relaxed in HSE06+D3", "program": "our DFT code", "run_in": "HSE06+D3", "as_run": ["Our DFT code calculated the vibrations at Γ by perturbation theory in HSE06+D3, for the relaxed crystal, in its magnetic order. The force constants come from a coarser k-mesh than usual, on which soft polar vibrations come out too soft."], "in_general": "The harmonic frequencies at the zone centre of the primitive cell are calculated in the ground state's own method and magnetic order, for a metal or an insulator. They leave out the longitudinal shift, anharmonicity and the rest of the zone, so they can't show that a crystal is stable. Against 15 or more crystals' measurements, r²SCAN's and HSE06's highest frequency was typically 2 or 3% off, more if soft. Our DFT code gives the force constants, or VASP the forces on displaced atoms, from which our own scripts take them. The scripts impose the crystal's symmetry and the acoustic sum rule, and find the modes."}, "notes": ["Our DFT code calculated the vibrations at Γ by perturbation theory in HSE06+D3, for the relaxed crystal, in its magnetic order. The force constants come from a coarser k-mesh than usual, on which soft polar vibrations come out too soft."], "caution": "Some of these results are doubtful; see the notes after them.", "values": {"lowest_optical_vibration_at_Γ_in_cm⁻¹": 73, "highest_vibration_at_Γ_without_the_longitudinal_shift_in_cm⁻¹": 380}, "structure": {"cell": {"a": 5.251, "c": 10.344}, "sites": [["Cu", "4a", 0, 0, 0], ["Fe", "4b", 0, 0, 0.5], ["S", "8d", 0.2557, 0.25, 0.125]], "relaxed_in": "HSE06+D3", "starting_structure": "a measured one from the Crystallography Open Database"}, "notes_on_the_results": {"notes": ["Optical vibrations at Γ in cm⁻¹, each with the element that has the largest share of its kinetic energy: 73 (×2, 71% Cu), 93 (44% Cu), 98 (66% Cu), 107 (×2, 53% Fe), 188 (×2, 50% Cu), 205 (51% Fe), 273 (74% S), 278 (×2, 76% S), 294 (100% S), 316 (100% S), 346 (×2, 60% S), 362 (100% S), 363 (69% S), 372 (×2, 69% S), 380 (72% S). In a polar crystal these are the transverse frequencies.", "Each element's frequency in cm⁻¹, if one of its atoms moved in every primitive cell, all in step, with the other atoms held, as a root mean square over sites and directions: Cu 145, Fe 236 and S 295. The root mean square of all the frequencies at Γ, with the three acoustic ones as zero, is 250 cm⁻¹."], "on_the_method": {"caveats": ["D3's coefficients change steeply with this crystal's size, which may have given it a false cell, energy, modulus or magnetic order."]}}, "run_times": {"this_calculation": ["Our DFT code, HSE06+D3 DFPT Γ-point phonons with their ground state (8 atoms, 32 k-points, spin-polarised): 14 min on 16 vCPUs (AMD EPYC)."]}}